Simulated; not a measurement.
{"formula": "MnSe2", "space_group": "Pa-3", "property": "relaxed structure and ground state", "method": {"name": "r²SCAN0", "program": "dft", "in_general": "The crystal is relaxed with density functional theory in a plane-wave PAW code, using r²SCAN0, a hybrid of r²SCAN with a quarter of exact exchange, with spin. DFT starts from a learned potential's guess (PET-MAD or PET-OMat) where that lies near the starting structure, and from the starting structure too where the guess goes far. A few collinear magnetic orders are tried wherever a moment survives, and the relaxation keeps the starting symmetry unless such an order lowers it. All this is at 0 K, for perfectly ordered crystals, without zero-point energy, spin–orbit coupling, a Hubbard U or long-range dispersion forces. Here r²SCAN relaxes each crystal first and searches its magnetic orders. r²SCAN0 then relaxes it again on a coarser k-mesh, and its energy is corrected to the usual mesh by the change that r²SCAN shows between the two. In HSE06, where we tested it, that leaves an error of about 2 meV per atom in an insulator, and up to 20 in a metal. Where both functionals give a crystal no moments and a gap of over 0.15 eV, and r²SCAN shows that the coarser mesh displaces its structure, that is corrected in the same way."}, "structure": {"cell": {"a": 6.457}, "sites": [["Mn", "4a", 0, 0, 0], ["Se", "8c", 0.3949, 0.3949, 0.3949]], "relaxed_in": "r²SCAN0", "starting_structure": "a measured one from the Crystallography Open Database", "before_relaxation": {"space_group": "Pa-3", "cell": {"a": 6.417}, "sites": [["Mn", "4a", 0, 0, 0], ["Se", "8c", 0.393, 0.393, 0.393]]}}, "values": {"volume_Å3_per_atom": 22.44, "density_g_per_cm3": 5.25, "formation_energy_eV_per_atom": -0.836, "band_gap_eV": 2.76, "least_direct_gap_eV": 3.04, "magnetic_order": "antiferromagnetic", "net_spin_moment_μB_per_formula_unit": 0.0, "largest_atomic_spin_moment_μB": 4.55}, "measured": ["Measured at an unlisted temperature: a = 6.417 Å (Elliott, Journal of the American Chemical Society, 1937; COD 1010097). Cells that old were often given in kX units, and so may be 0.2% too short. The relaxed volume is 1.9% larger. In the measured cell, the relaxed fractional coordinates put every atom within 0.03 Å of its measured place."], "notes_on_the_results": {"notes": ["Relaxed MnSe₂: space group Pa-3, 12 atoms in the primitive cell, 22.44 Å³ per atom, 5.25 g/cm³", "Neighbours: Mn has 6 Se at 2.72 Å [MnSe₆ octahedron, angles 86 to 94°]. Se has 1 Se at 2.35 Å and 3 Mn at 2.72 Å.", "DFT ends in this structure both from the starting structure and from a learned potential's guess.", "Formation energy: −0.836 eV per atom, from antiferromagnetic δ-Mn (space group Im-3m, not its usual form) and trigonal Se (space group P3_121).", "Magnetism: antiferromagnetic, with no net moment. Spins are opposed in 2/3 of the Mn–Mn pairs at 4.57 Å and in 1/3 at 6.46 Å. The moments within atomic spheres, whose radii are about 0.4 of each atom's shortest bond and so grow with it, are Mn ±4.55 μB. r²SCAN searched the magnetic orders from seven collinear starts, and its best with opposed spins was then relaxed in r²SCAN0, as were parallel spins. In r²SCAN0 it lies 44 meV per Mn below them. In r²SCAN itself, the best order with opposed spins lies 103 meV per Mn below parallel spins.", "r²SCAN had relaxed the crystal to 21.91 Å³ per atom.", "Band gap (r²SCAN0): 2.76 eV, indirect. The least direct gap is 3.04 eV. That is in the zone of the magnetic cell, which is twice as large as the crystal's primitive cell and folds its bands. On this structure r²SCAN's gap is 0.94 eV, and its least direct gap is 1.17 eV."]}, "run_times": {"this_calculation": ["r²SCAN single point, 15 runs (spin-polarised): from 5 s (12 atoms, 32 k-points) to 19 s (24 atoms, 16 k-points) on 4 vCPUs (AMD EPYC), summing to 2.5 min.", "r²SCAN single point, 24 runs (spin-polarised): from 4 s (24 atoms, 3×3×3 k-mesh, light settings) to 72 s (24 atoms, 216 k-points) on 16 vCPUs, summing to 6.9 min.", "r²SCAN relaxation, 10 runs (spin-polarised): from 6 s (12 atoms, 5×5×5 k-mesh, 4 steps) to 3.0 min (24 atoms, 72 k-points, 8 steps) on 16 vCPUs, summing to 8.8 min.", "r²SCAN relaxation (12 atoms, 54 k-points, spin-polarised, 4 steps): 16 s on 4 vCPUs (AMD EPYC).", "r²SCAN0 single point (24 atoms, 16 k-points, spin-polarised): 3.6 min on 32 vCPUs (Intel Xeon).", "r²SCAN0 single point, 2 runs (spin-polarised): 77 s (24 atoms, 18 k-points) and 85 s (12 atoms, 32 k-points) on 16 vCPUs.", "PBEsol+U single point, 3 runs (spin-polarised): from 6 s (12 atoms, 3×3×3 k-mesh) to 13 s (24 atoms, 8 k-points) on 4 vCPUs (AMD EPYC), summing to 26 s.", "r²SCAN0 single point (24 atoms, 16 k-points, spin-polarised): 8.1 min on 32 vCPUs (AMD EPYC).", "r²SCAN0 single point (12 atoms, 32 k-points, spin-polarised): 2.1 min on 16 vCPUs (Intel Xeon).", "PBEsol+U search for the lowest filling of the orbitals (12 atoms, 3×3×3 k-mesh, spin-polarised, light settings): 12 s on 4 vCPUs (AMD EPYC).", "r²SCAN0 relaxation (24 atoms, 16 k-points, spin-polarised, 5 steps): 2.0 min on 32 vCPUs (AMD EPYC).", "r²SCAN0 relaxation (12 atoms, 32 k-points, spin-polarised, 4 steps): 79 s on 16 vCPUs (AMD EPYC).", "r²SCAN single point with band energies, 2 runs (24 atoms, 64 k-points, spin-polarised): 47 s (bands at 45 k-points) and 2.1 min (bands at 70 k-points) on 16 vCPUs.", "r²SCAN0 single point with band energies (24 atoms, 18 k-points, bands at 6 k-points, spin-polarised): 2.0 min on 32 vCPUs (AMD EPYC).", "Together these used 15 vCPU-hours."]}}